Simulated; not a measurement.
{"formula": "YCuAl3", "space_group": "I4mm", "property": "Bader charges", "method": {"name": "r²SCAN, with Bader's analysis of the density", "program": "our DFT code", "known_error": "In our tests on over 100 crystals, our DFT code's and VASP's mean charges of an element differed by 0.01 e in the median, and by about 0.3 e at most, in perchlorates, where our DFT code's match a calculation with all the electrons."}, "notes": ["Sites are numbered by element in the order of the structure's list, and are given only where an element's atoms differ by 0.05 e or more.", "A Bader charge is not an oxidation state: in a salt it's usually smaller, and in an alloy it also counts how the atoms share the space.", "Our own script averages the atoms' charges, and gives any maximum of the density on a bond between two like atoms of a non-metal or metalloid to those atoms.", "Electrons between the atoms, as in an electride, count as an atom's unless the density has a maximum there."], "values": {"mean_charges_e": {"Y": 1.61, "Cu": -2.62, "Al": 0.34}, "charges_of_unlike_sites_e": {"Al1": -0.43, "Al2": 0.72}, "mean_basin_volumes_Å3": {"Y": 16.5, "Cu": 26.8, "Al": 15.7}}, "structure": {"cell": {"a": 4.116, "c": 10.662}, "sites": [["Y", "2a", 0, 0, 0], ["Cu", "2a", 0, 0, 0.3743], ["Al", "2a", 0, 0, 0.5934], ["Al", "4b", 0, 0.5, 0.2528]], "relaxed_in": "r²SCAN", "starting_structure": "a calculated one from the Alexandria database"}, "ground_state": {"method": "r²SCAN", "program": "our DFT code", "energy_above_hull_meV_per_atom": 0, "magnetic_order": "none"}, "repeats": [{"of": "Bader's analysis", "report": ["The program critic2 divided VASP's r²SCAN density of our DFT code's structure among the atoms by Bader's method.", "Bader charges, in e, as each element's mean: Y +1.60, Cu −2.58 and Al +0.32.", "Where an element's atoms differ, their charges by site are: Al1 −0.48 and Al2 +0.72."]}], "run_times": {"this_property": ["Our DFT code, r²SCAN single point with Bader charges (5 atoms, 972 k-points): 15 s on 4 vCPUs (AMD EPYC)."]}}